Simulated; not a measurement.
{"formula": "Sr3ScTa2O9", "space_group": "P-3m1", "property": "orbital make-up of the electronic states", "method": {"name": "r²SCAN, with Löwdin's projections of the states", "program": "our DFT code", "known_error": "In our tests on 61 crystals, our DFT code and VASP agreed within 0.05 eV on a centre and 1 point on a share nine times in ten, but another choice of orbitals often changes a share by 10 to 60% of itself, and typically moves a centre by 0.1 eV, or by 0.3 for an early metal's d and 0.7 for a metal's p."}, "notes": ["Our DFT code projects the states on free atoms' orbitals, made orthogonal by Löwdin's method, and our own script averages over energy, so counts and shares are approximate.", "A shell's centre is the mean energy of the middle 80% of its filled states, over all its element's atoms, and its marks are the means around their 10% and 90% points. Its count includes its share of the bonds, so a formally empty shell has one too.", "What a shell has below the lowest energy that is counted, as in the 2s bands of N, O and F, is left out, so its count can be short.", "Energies are from the Fermi level, and states are counted down to −12 eV. A shell may have gaps between its marks, so its centre is a mean and needn't be a level. Weight in a distant band can pull a mark far out, and the centre too.", "Densities of states are of both spins, and are converged to about 5%, except beside narrow peaks and in dips. Those at the Fermi level are averaged over about 0.1 eV, so beside a steep edge they take in its tail.", "The rest of the states lies in shells that aren't named, such as most elements' outer s, or in no orbital, as between the atoms. Most metals' empty p shells aren't projected on, so their neighbours' counts and shares take in part of that weight.", "The empty d shell of Sr is projected on for the shares, and not for the counts.", "The d shells of Sr and Sc are wide enough to take in part of the neighbours' states, so their weight in the filled states and at the Fermi level can be too high.", "These states are calculated without spin–orbit coupling, which would split Ta 5d."], "values": {"filled_shells": {"Sc 3d": {"electrons_per_atom": 1.3, "centre_eV": -6.28, "lower_mark_eV": -8.1, "upper_mark_eV": -1.7}, "Ta 5d": {"electrons_per_atom": 2.6, "centre_eV": -7.18, "lower_mark_eV": -8.6, "upper_mark_eV": -1.6}, "O 2p": {"electrons_per_atom": 5.1, "centre_eV": -6.23, "lower_mark_eV": -8.3, "upper_mark_eV": -4.7}}, "states_at_the_fermi_level_per_eV_per_atom": 0.2, "mean_states_per_eV_per_atom_in_ranges_from_the_fermi_level": {"−1.5 to 0 eV": 0.044, "−0.3 to 0 eV": 0.18, "0 to 0.3 eV": 0.24, "0 to 1.5 eV": 0.29}, "shares_at_the_fermi_level_percent": {"Ta 5d": 68, "Sc 3d": 14, "O 2p": 9, "Sr 4d": 6, "the rest": 2}, "states_at_the_fermi_level_per_eV_per_atom_of_its_element": {"Sr 4d": 0.064, "Sc 3d": 0.43, "Ta 5d": 1.04, "O 2p": 0.03}}, "structure": {"cell": {"a": 5.718, "c": 6.999}, "sites": [["Sr", "1a", 0, 0, 0], ["Sr", "2d", "1/3", "2/3", 0.34], ["Sc", "1b", 0, 0, 0.5], ["Ta", "2d", "1/3", "2/3", 0.8314], ["O", "3e", 0.5, 0, 0], ["O", "6i", 0.1701, 0.8299, 0.6726]], "relaxed_in": "r²SCAN", "starting_structure": "a calculated one from the Alexandria database"}, "ground_state": {"method": "r²SCAN", "program": "our DFT code", "energy_above_hull_meV_per_atom": 41, "magnetic_order": "none"}, "notes_on_the_results": {"notes": ["Within 1.5 eV of the Fermi level the density of states, per eV and atom and averaged over about 0.1 eV, is highest (0.46) at +1.25 eV. Unaveraged, it is under 0.002, as in a gap or a very light band, from about −4.14 to −0.54 eV.", "The remaining notes are on the crystal's structure and ground state.", "The ground state's Fermi level lies about 0.6 eV above a gap of about 3.6 eV, with 1 electron between them for every 15 atoms."]}, "run_times": {"this_property": ["Our DFT code, r²SCAN single point with density of states, 2 runs (15 atoms, 245 k-points, 1,690-point k-mesh for the density of states): 20 to 21 s each on 16 vCPUs (AMD EPYC).", "Of these, the runs added for the analysis of the shells (methods run: r²SCAN) used 5.3 vCPU-minutes.", "Of these, the runs added for the analysis of the Fermi level (methods run: r²SCAN) used 5.6 vCPU-minutes.", "A calculation may also rest on runs that weren't added for it."]}}